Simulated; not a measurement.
{"series": "Mo(C6H6)* + O* → Mo* + cyclo[CH(O)CHCHCHCHCH]* (C6H6 is benzene, C6H6), on the clean faces of conductors", "what_changes": "the face", "about": "These values are gathered from the members' own records, and the series may have further members that aren't given here. A pair of members is compared in the methods that have both. The methods disagree on it if two put it in opposite orders, each by more than any stated margin, and it's otherwise too close to tell if one is within that margin. Signs are counted likewise. A percentage is null where the mean size is within the margin. Agreement between methods doesn't show that they're right.", "quantities": [{"quantity": "the reaction's energy, in eV", "methods_and_checks": ["Plane-wave PAW DFT. rev-vdW-DF2 made the structures and vibrations, from starts that learned potentials proposed, and r²SCAN+rVV10, optB88-vdW and RPBE are single points on those structures. optB88-vdW is close kin to rev-vdW-DF2, so their agreement shows little, and RPBE has no dispersion, so it binds large fragments too weakly. A star marks what is adsorbed. Each fragment is alone in its cell on a clean face, where a film that grows is crowded and rough. Energies are electronic, with no zero-point energy unless they say so. Against 9 binding energies of H, O and small molecules on Ru, Rh and Ir, derived from measurements, the mean absolute error was 0.33 eV (29% of the mean size) in rev-vdW-DF2, 0.49 (43%) in r²SCAN+rVV10, 0.33 (29%) in optB88-vdW and 0.29 (25%) in RPBE. In rev-vdW-DF2, all of them were too strong. RPBE's error is mostly that of NH₃ and two alkanes, which it binds too weakly or not at all. In rev-vdW-DF2, 7 differences between them of over 0.2 eV (0.61 on average) were 25% off, and 100% had the right sign. So rev-vdW-DF2 missed our pass mark (0.2 eV and 25%, with differences under 50% off and 85% right in sign). Trends between faces are barely tested. No measured case had a halogen, a precursor or a large ligand, or was on Mo or a compound. In all 26 whole reactions that were checked against tabulated enthalpies (of metal halides, carbonyls and RuO₄), all four methods put the way from the gaseous precursor to the film too far uphill, by a mean 1.6 to 1.9 eV a molecule (47% to 57% of the mean size). Their spread doesn't show this error, and how it's shared among the steps is unknown."], "members": [{"member": "Mo(110)", "note": "Mo(C6H6)* has a ring that lies on the slab, and holds its Mo by only one carbon, so it's well on the way to splitting.", "rev-vdW-DF2": 1.88, "r²SCAN+rVV10": 1.97, "optB88-vdW": 1.87, "RPBE": 1.82}, {"member": "Mo(111)", "rev-vdW-DF2": 1.6, "r²SCAN+rVV10": 1.61, "optB88-vdW": 1.65, "RPBE": 1.93}, {"member": "Mo(321)", "note": "Mo(C6H6)* has a ring that lies on the slab, and holds its Mo by only one carbon, so it's well on the way to splitting.", "rev-vdW-DF2": 1.71, "r²SCAN+rVV10": 1.82, "optB88-vdW": 1.66, "RPBE": 1.55}], "agreement": {"margin": 0.05, "all methods but RPBE": {"on_each_member's_sign": {"agree": 3, "disagree": 0}, "on_each_pair's_order": {"agree": 2, "disagree": 0, "too_close_to_tell": 1}}, "all methods": {"on_each_member's_sign": {"agree": 3, "disagree": 0}, "on_each_pair's_order": {"agree": 1, "disagree": 2}}, "r²SCAN+rVV10 against rev-vdW-DF2": {"on_each_member's_sign": {"agree": 3, "disagree": 0}, "on_each_pair's_order": {"agree": 3, "disagree": 0}, "mean_difference": 0.07, "mean_absolute_difference_as_percent_of_the_mean_size": 4.0, "mean_absolute_difference_in_changes_between_members_as_percent_of_their_mean_size": 35.7}, "optB88-vdW against rev-vdW-DF2": {"on_each_member's_sign": {"agree": 3, "disagree": 0}, "on_each_pair's_order": {"agree": 2, "disagree": 0, "too_close_to_tell": 1}, "mean_difference": -0.00333, "mean_absolute_difference_as_percent_of_the_mean_size": 2.1, "mean_absolute_difference_in_changes_between_members_as_percent_of_their_mean_size": 35.7}, "RPBE against rev-vdW-DF2": {"on_each_member's_sign": {"agree": 3, "disagree": 0}, "on_each_pair's_order": {"agree": 1, "disagree": 2}, "mean_difference": 0.0367, "mean_absolute_difference_as_percent_of_the_mean_size": 10.6, "mean_absolute_difference_in_changes_between_members_as_percent_of_their_mean_size": 175.0}}}, {"quantity": "the barrier, as the rise from the reactants to the highest of them, the top and the products, in eV", "methods_and_checks": ["Plane-wave PAW DFT. rev-vdW-DF2 made the structures and vibrations, from starts that learned potentials proposed, and r²SCAN+rVV10, optB88-vdW and RPBE are single points on those structures. optB88-vdW is close kin to rev-vdW-DF2, so their agreement shows little, and RPBE has no dispersion, so it binds large fragments too weakly. A star marks what is adsorbed. Each fragment is alone in its cell on a clean face, where a film that grows is crowded and rough. Energies are electronic, with no zero-point energy unless they say so. Against 15 barriers of small molecules on Ru, Rh, Ir and NiAl, derived from measurements (three are those of functionals that match molecular beams, one of them RPBE), the mean absolute error was 0.41 eV (46% of the mean size) in rev-vdW-DF2, 0.50 (55%) in r²SCAN+rVV10, 0.35 (39%) in optB88-vdW and 0.16 (18%) in RPBE. On average rev-vdW-DF2 put the 7 from the gas 0.56 eV (77%) too low, the 5 splittings on the surface 0.29 eV (31%) too low and the 3 recombinations 0.28 eV (22%) too high. In rev-vdW-DF2, 29 differences between them of over 0.2 eV (0.87 on average) were 58% off, and 86% had the right sign. So rev-vdW-DF2 missed our pass mark (0.2 eV and 25%, with differences under 50% off and 85% right in sign). RPBE met it. Trends between faces are barely tested. No measured case had a halogen, a precursor or a large ligand, or was on Mo or a silicide. In all 26 whole reactions that were checked against tabulated enthalpies (of metal halides, carbonyls and RuO₄), all four methods put the way from the gaseous precursor to the film too far uphill, by a mean 1.6 to 1.9 eV a molecule (47% to 57% of the mean size). Their spread doesn't show this error, and how it's shared among the steps is unknown."], "members": [{"member": "Mo(110)", "note": "On the lowest proposed path DFT couldn't converge this step's saddle, so the barrier is only an estimate, which may be too high or too low. Mo(C6H6)* has a ring that lies on the slab, and holds its Mo by only one carbon, so it's well on the way to splitting.", "r²SCAN+rVV10": 2.01, "optB88-vdW": 1.93, "RPBE": 2.04}, {"member": "Mo(111)", "rev-vdW-DF2": 1.83, "r²SCAN+rVV10": 1.87, "optB88-vdW": 1.93, "RPBE": 2.33}, {"member": "Mo(321)", "note": "On the lowest proposed path DFT couldn't converge this step's saddle, so the barrier is only an estimate, which may be too high or too low. Mo(C6H6)* has a ring that lies on the slab, and holds its Mo by only one carbon, so it's well on the way to splitting. ", "rev-vdW-DF2": 2.56, "r²SCAN+rVV10": 2.79, "optB88-vdW": 2.39, "RPBE": 2.52}]}]}